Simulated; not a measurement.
{"material": "amorphous SiO₂/largely crystalline HfO₂ with an oxide layer of 75% Pr and 25% Sc", "family": "dipole layers between amorphous silica and largely crystalline hafnia", "design": {"dopant": "Pr", "codopant": "Sc", "share": 25}, "added_cations_1e14_per_cm2": {"Pr": 5.44, "Sc": 1.81}, "method": "Learned potentials made this structure. NEP89 quenched the two films, and PET-MAD relaxed them, and then, with every mass set to 25 u, melted the middle of the stack at 5000 K, held it at 3200 K for 4.5 ps, cooled it to 1400 K in 9 ps and then to 100 K, and relaxed it. r²SCAN in our DFT code at 500 eV (PAW, Γ point, dipole correction) then relaxed it for up to 12 steps, towards 0.12 eV/Å. Atoms tagged 0 stayed where the potentials put them, and those tagged 2 moved as one body. The undoped stacks' and crystalline oxides' values were calculated beforehand in our DFT code, with the same PAW files. A threshold shift is the vacuum step of a blank, which is the same stack with a layer of HfO₂, less this stack's. The learned potential is poor for open 4f shells, so it melted La in place of Pr, and only the DFT relaxation tells the two apart. There Pr is trivalent, with its 4f electrons held in the core, so their levels are left out of the gap.", "check_against_measurements": "This method missed its check: for six elements, differences between mean shifts were 0.32 V off, where 0.25 was allowed and predicting no change gives 0.44. That supports a large change's direction, and not its size. The other quantities are unchecked. No measured shift was compared for Pr. Measured with Sc alone, in other stacks: −0.05 V for a whole film of its oxide, with fixed charge taken out (Adachi et al., ECS Transactions 11(4), 157, 2007).", "limits": "There is no silicon channel, gate metal or fixed charge, and the layer was put at the interface by hand. The potentials have no explicit long-range electrostatics. PET-MAD's energies favour large dipoles more than r²SCAN's do, so it probably exaggerates differences between layers. The slab's free faces can set its gap. The melt's height is fixed by an assumed volume for each oxide, which the added thickness mostly repeats.", "note": "This is one small glass. Its step scatters from glass to glass by 0.6 to 1.2 V, depending on the layer, so only the mean of many is a prediction. A state's shares are as our DFT code divides it among the atoms, and another division would give other shares.", "caution": "Some of these results are doubtful; see the notes after them.", "zero_of_the_shifts": "The blank only adds HfO₂ to HfO₂, which should shift nothing, yet its vacuum step lies 0.26 ± 0.05 V from that of the stack with no layer, for an unknown cause. So the zero of these shifts is unsure by about that much, and those from the blank were mostly more negative than the measured ones.", "threshold_shift_of_all_cells_V": {"mean": -0.651, "standard_error": 0.072, "cells": 128, "mean_from_the_stack_with_no_layer": -0.387}, "r2SCAN": {"vacuum_step_hafnia_less_silica_eV": -0.854, "slab_gap_eV": 4.154, "highest_filled_state_shares": {"O": 0.95, "Si": 0.01, "Hf": 0.01, "Pr": 0.03, "Sc": 0.01}, "lowest_empty_state_shares": {"O": 0.4, "Si": 0.0, "Hf": 0.6, "Pr": 0.0, "Sc": 0.0}, "threshold_shift_V": -0.561, "largest_force_left_eV_per_angstrom": 0.112, "dopants": {"Pr": {"effective_coordination_number": 5.17, "oxygen_bond_angstrom": 2.386, "share_of_its_oxygens_on_Si": 0.3, "share_of_its_oxygens_on_Hf": 0.57}, "Sc": {"effective_coordination_number": 4.81, "oxygen_bond_angstrom": 2.062, "share_of_its_oxygens_on_Si": 0.22, "share_of_its_oxygens_on_Hf": 0.44}}, "Si_O_Si_bridges": 45, "oxygens_on_one_Si": 6, "O_O_bonds": 0}, "structure_from_the_learned_potentials": {"cell_angstrom": [10.5, 10.5, 29.0], "elements": "O O O O O Si Si O Si Si Si O Si Si O O O Si O Si Si O O Si Si Si O O O O O Si O O O O O O O O Si O O O Si O O O O O O O O Si O O O Si Si O Si Si Si O Si O Si O O O O O Hf O O O Hf O Hf O O O O O O O Hf O O O Hf Hf O O O O Hf O O O O O O Hf Hf O Hf O Hf O O Hf O O Hf Hf O O Hf O Hf O Hf O Hf O Hf O O Hf O Hf O O Hf O O O O O O O Hf Hf O Pr O O O Pr Pr O O O Pr O Pr O Sc O Sc O Pr O", "tags": "10101100000011110010110100110001001100111010000101011100101101001011011021122222121211221221222121211111111222211122211221121112221212122121121111111111111111111111", "positions_angstrom": [[9.425, 7.379, 9.76], [6.463, 9.793, 5.204], [8.783, 6.369, 12.028], [7.145, 3.904, 5.585], [6.692, 4.897, 12.566], [9.249, 0.827, 8.91], [5.062, 9.721, 6.042], [4.737, 3.018, 6.128], [2.286, 0.317, 6.121], [1.471, 7.931, 7.39], [6.609, 5.971, 8.477], [3.157, 4.156, 7.858], [2.733, 5.904, 11.637], [8.684, 6.132, 10.435], [1.232, 8.221, 8.975], [4.282, 5.473, 11.812], [5.326, 6.929, 8.102], [5.747, 4.28, 6.319], [2.704, 7.521, 11.678], [3.699, 2.698, 7.317], [10.477, 8.59, 9.921], [5.144, 3.167, 11.021], [3.79, 0.089, 5.485], [5.198, 4.233, 12.285], [8.681, 3.822, 6.152], [6.807, 9.943, 8.471], [9.776, 10.0, 9.619], [2.471, 9.833, 12.686], [4.597, 8.189, 5.932], [6.177, 4.528, 7.87], [0.676, 4.201, 8.496], [4.088, 2.274, 10.129], [8.748, 3.639, 7.772], [8.982, 10.395, 5.265], [5.468, 5.873, 16.239], [7.091, 6.026, 10.013], [1.889, 9.407, 6.833], [8.011, 6.479, 7.756], [9.727, 2.171, 9.71], [7.62, 0.804, 8.868], [2.162, 4.259, 9.146], [4.516, 2.015, 8.536], [7.74, 10.025, 11.929], [9.978, 0.842, 7.481], [9.97, 1.032, 5.865], [5.452, 10.163, 7.581], [8.366, 7.775, 5.442], [2.613, 2.994, 10.074], [2.732, 6.909, 7.138], [0.396, 8.776, 11.454], [0.962, 0.732, 5.257], [1.005, 7.869, 13.796], [3.873, 1.041, 13.791], [1.626, 8.452, 12.429], [9.45, 2.54, 5.506], [2.49, 1.681, 6.995], [6.506, 7.645, 12.253], [7.912, 9.303, 5.783], [6.483, 9.154, 11.527], [6.41, 9.152, 9.862], [9.066, 6.73, 6.496], [7.374, 6.375, 12.809], [4.341, 6.862, 6.793], [4.889, 5.607, 5.888], [3.863, 0.196, 12.426], [9.337, 5.275, 5.815], [9.75, 3.655, 9.028], [5.122, 9.674, 12.302], [0.046, 7.358, 6.827], [2.25, 5.534, 10.116], [9.306, 4.684, 10.168], [7.828, 9.237, 7.416], [9.581, 9.458, 22.256], [5.118, 9.737, 16.264], [7.784, 2.094, 14.942], [0.194, 0.708, 21.977], [6.913, 7.708, 23.347], [5.762, 2.458, 23.786], [4.322, 2.456, 22.267], [2.953, 9.45, 23.729], [1.716, 2.27, 19.302], [0.509, 5.959, 23.792], [0.71, 9.093, 16.654], [5.762, 5.962, 23.786], [6.843, 2.414, 19.773], [9.313, 2.502, 20.092], [6.914, 4.209, 23.352], [2.952, 5.953, 23.74], [1.344, 4.676, 18.455], [0.195, 4.206, 21.98], [9.579, 2.458, 22.259], [2.843, 7.826, 19.676], [2.916, 0.707, 21.782], [5.442, 4.206, 21.971], [2.953, 2.449, 23.745], [6.526, 7.732, 17.959], [9.58, 5.958, 22.255], [4.206, 0.737, 18.253], [0.51, 2.456, 23.796], [6.743, 5.922, 19.752], [4.144, 2.49, 20.166], [3.784, 5.965, 20.048], [9.163, 7.748, 17.959], [5.411, 2.48, 18.34], [10.382, 5.965, 18.041], [9.22, 4.299, 17.845], [0.047, 9.242, 18.491], [5.443, 7.704, 21.961], [4.325, 5.954, 22.266], [2.919, 7.694, 21.781], [8.201, 2.462, 23.724], [7.859, 7.677, 19.593], [6.872, 9.515, 19.753], [6.644, 4.154, 17.916], [1.662, 7.704, 23.366], [1.66, 4.203, 23.372], [8.169, 4.208, 21.767], [1.722, 9.708, 19.474], [5.334, 5.944, 18.221], [8.169, 0.712, 21.767], [6.91, 0.709, 23.35], [9.311, 5.933, 19.998], [2.923, 0.769, 19.734], [8.201, 9.459, 23.717], [2.786, 4.082, 19.648], [4.136, 4.147, 18.212], [8.136, 0.762, 19.583], [2.917, 4.196, 21.788], [0.511, 9.456, 23.794], [4.326, 9.455, 22.258], [6.804, 0.729, 17.852], [1.662, 0.704, 23.368], [1.074, 7.343, 18.983], [0.198, 7.709, 21.972], [8.041, 4.16, 19.551], [5.762, 9.458, 23.78], [8.202, 5.962, 23.719], [3.302, 7.47, 14.994], [8.172, 7.706, 21.765], [9.326, 9.375, 20.16], [4.043, 7.757, 18.111], [5.44, 0.708, 21.965], [1.932, 6.062, 14.79], [5.396, 9.457, 18.317], [2.072, 1.614, 16.095], [2.255, 9.99, 15.272], [7.619, 9.716, 14.907], [9.627, 0.553, 18.159], [7.606, 6.526, 14.393], [6.787, 4.16, 15.412], [8.876, 0.796, 13.366], [3.829, 0.921, 10.972], [1.861, 5.364, 12.865], [5.274, 2.401, 16.234], [0.383, 2.524, 17.457], [2.545, 4.351, 15.471], [9.52, 8.297, 15.214], [10.476, 10.31, 14.349], [3.553, 2.713, 15.133], [0.292, 6.23, 16.044], [6.58, 0.682, 15.846], [4.16, 9.435, 20.134], [5.534, 7.856, 15.068], [4.868, 3.66, 13.742]]}, "structure_after_r2SCAN": {"cell_angstrom": [10.5, 10.5, 29.0], "elements": "O O O O O Si Si O Si Si Si O Si Si O O O Si O Si Si O O Si Si Si O O O O O Si O O O O O O O O Si O O O Si O O O O O O O O Si O O O Si Si O Si Si Si O Si O Si O O O O O Hf O O O Hf O Hf O O O O O O O Hf O O O Hf Hf O O O O Hf O O O O O O Hf Hf O Hf O Hf O O Hf O O Hf Hf O O Hf O Hf O Hf O Hf O Hf O O Hf O Hf O O Hf O O O O O O O Hf Hf O Pr O O O Pr Pr O O O Pr O Pr O Sc O Sc O Pr O", "tags": "10101100000011110010110100110001001100111010000101011100101101001011011021122222121211221221222121211111111222211122211221121112221212122121121111111111111111111111", "positions_angstrom": [[9.456, 7.368, 9.722], [6.463, 9.793, 5.204], [8.816, 6.411, 11.995], [7.145, 3.904, 5.585], [6.736, 4.936, 12.51], [9.239, 0.827, 8.905], [5.062, 9.721, 6.042], [4.737, 3.018, 6.128], [2.286, 0.317, 6.121], [1.471, 7.931, 7.39], [6.609, 5.971, 8.477], [3.157, 4.156, 7.858], [2.801, 5.943, 11.546], [8.702, 6.14, 10.408], [1.247, 8.234, 8.962], [4.353, 5.497, 11.638], [5.326, 6.929, 8.102], [5.747, 4.28, 6.319], [2.763, 7.558, 11.576], [3.699, 2.698, 7.317], [10.484, 8.598, 9.893], [5.204, 3.155, 10.988], [3.79, 0.089, 5.485], [5.24, 4.275, 12.204], [8.681, 3.822, 6.152], [6.807, 9.943, 8.471], [9.756, 9.984, 9.572], [2.552, 9.84, 12.62], [4.597, 8.189, 5.932], [6.177, 4.528, 7.87], [0.676, 4.201, 8.496], [4.109, 2.292, 10.118], [8.748, 3.639, 7.772], [8.982, 10.395, 5.265], [5.456, 5.944, 16.088], [7.106, 6.034, 10.004], [1.889, 9.407, 6.833], [8.011, 6.479, 7.756], [9.73, 2.166, 9.7], [7.61, 0.817, 8.853], [2.165, 4.268, 9.14], [4.516, 2.015, 8.536], [7.852, 9.953, 11.802], [9.978, 0.842, 7.481], [9.97, 1.032, 5.865], [5.452, 10.163, 7.581], [8.366, 7.775, 5.442], [2.64, 3.029, 10.092], [2.732, 6.909, 7.138], [0.444, 8.824, 11.4], [0.962, 0.732, 5.257], [1.046, 7.858, 13.677], [3.902, 1.116, 13.703], [1.689, 8.479, 12.344], [9.45, 2.54, 5.506], [2.49, 1.681, 6.995], [6.502, 7.659, 12.245], [7.912, 9.303, 5.783], [6.529, 9.158, 11.496], [6.393, 9.135, 9.836], [9.066, 6.73, 6.496], [7.412, 6.408, 12.778], [4.341, 6.862, 6.793], [4.889, 5.607, 5.888], [3.921, 0.229, 12.374], [9.337, 5.275, 5.815], [9.752, 3.652, 9.026], [5.215, 9.75, 12.288], [0.046, 7.358, 6.827], [2.25, 5.577, 10.051], [9.305, 4.675, 10.171], [7.828, 9.237, 7.416], [9.644, 9.549, 22.058], [5.169, 9.851, 16.105], [7.831, 2.17, 14.783], [0.257, 0.799, 21.779], [6.975, 7.799, 23.15], [5.824, 2.549, 23.589], [4.384, 2.547, 22.069], [3.016, 9.54, 23.531], [1.795, 2.36, 19.173], [0.572, 6.049, 23.595], [0.8, 9.123, 16.503], [5.824, 6.052, 23.589], [6.922, 2.503, 19.606], [9.397, 2.601, 19.875], [6.976, 4.3, 23.155], [3.015, 6.044, 23.543], [1.381, 4.748, 18.306], [0.257, 4.297, 21.782], [9.641, 2.549, 22.061], [2.897, 7.918, 19.483], [2.979, 0.797, 21.584], [5.504, 4.297, 21.773], [3.016, 2.54, 23.548], [6.576, 7.824, 17.745], [9.643, 6.049, 22.058], [4.277, 0.829, 18.071], [0.572, 2.546, 23.598], [6.798, 6.019, 19.562], [4.224, 2.576, 19.978], [3.853, 6.055, 19.848], [9.216, 7.834, 17.746], [5.482, 2.566, 18.184], [10.444, 6.045, 17.864], [9.27, 4.385, 17.627], [0.115, 9.317, 18.311], [5.506, 7.795, 21.763], [4.387, 6.045, 22.068], [2.982, 7.785, 21.583], [8.263, 2.553, 23.527], [7.915, 7.763, 19.386], [6.935, 9.596, 19.566], [6.698, 4.241, 17.744], [1.724, 7.794, 23.168], [1.722, 4.294, 23.174], [8.232, 4.299, 21.57], [1.807, 9.796, 19.246], [5.363, 6.026, 18.053], [8.232, 0.803, 21.57], [6.973, 0.8, 23.152], [9.362, 6.022, 19.798], [2.996, 0.853, 19.545], [8.263, 9.55, 23.519], [2.853, 4.166, 19.463], [4.184, 4.216, 18.023], [8.204, 0.845, 19.387], [2.98, 4.287, 21.59], [0.573, 9.547, 23.596], [4.389, 9.545, 22.061], [6.876, 0.819, 17.691], [1.724, 0.795, 23.17], [1.12, 7.424, 18.83], [0.26, 7.8, 21.774], [8.104, 4.254, 19.355], [5.824, 9.549, 23.582], [8.264, 6.053, 23.522], [3.38, 7.596, 14.824], [8.234, 7.797, 21.567], [9.386, 9.461, 19.965], [4.092, 7.852, 17.92], [5.502, 0.799, 21.767], [2.034, 6.152, 14.693], [5.452, 9.548, 18.148], [2.108, 1.698, 16.005], [2.307, 10.069, 15.122], [7.706, 9.8, 14.776], [9.703, 0.639, 17.971], [7.667, 6.558, 14.354], [6.804, 4.223, 15.28], [8.886, 0.792, 13.291], [3.852, 0.918, 10.911], [1.969, 5.378, 12.785], [5.338, 2.482, 16.089], [0.422, 2.618, 17.377], [2.593, 4.439, 15.397], [9.625, 8.345, 15.086], [10.597, 10.331, 14.206], [3.565, 2.79, 15.064], [0.372, 6.316, 15.894], [6.621, 0.772, 15.69], [4.228, 9.522, 19.946], [5.634, 7.94, 14.996], [4.889, 3.743, 13.663]]}, "notes_on_the_results": {"known_limit": "Where our DFT code holds a lanthanide's 4f shell in the core, it uses pslibrary's PAW files with an added f projector. That projector was set by agreement with VASP, so a repeat in VASP isn't wholly independent. "}, "run_times": ["melt and quench of 2 cells with the learned potential PET-MAD, 64 runs (164 atoms): 2,229 to 6,141 s each on 4 vCPUs (AMD EPYC, Intel Xeon).", "r²SCAN relaxation in our DFT code, 128 runs (164 atoms): 141 to 1,591 s each on 16 vCPUs (AMD EPYC, Intel Xeon).", "HSE06 single point in our DFT code, 4 runs (164 atoms): 401 to 1,098 s each on 16 vCPUs (AMD EPYC, Intel Xeon)."]}